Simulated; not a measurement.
{"subject": "Diffusion of Nb along the Σ9 (221)[1-10] symmetric tilt boundary of Mo (bcc)", "series": ["Solutes and the host's own atoms diffusing along the Σ9 (221)[1-10] symmetric tilt boundary of Mo (bcc), in which the moving element changes", "Diffusion of Nb along grain boundaries of Mo (bcc), in which the boundary changes", "Diffusion of Nb along the Σ9 (221)[1-10] symmetric tilt boundary of metals, in which the host changes"], "method": "Plane-wave PAW r²SCAN, at a cutoff of 450 eV, with no spin–orbit coupling, zero-point energy, tunnelling or entropy. The periodic cell has 144 sites and one defect, 9.5 Å from its images. Its size is fixed, as are the atoms at its second boundary, 12.9 Å away. The perfect crystal's cell has 128 sites, and meshes that are about as dense. A learned potential proposed the defect's forms and the hops between them, some of several atoms at once, within about 4.5 Å of the boundary. An optimiser of ours then relaxed on r²SCAN's forces the forms that might be lowest, and the forms and saddles of the lowest routes, aiming at 0.03 eV/Å, on 4 k-points and with a Gaussian smearing of 0.25 eV. Those runs had no spin. It passed by those of the host's hops that the potential, corrected by the case's DFT results, put about 0.3 eV or more under their route's top. For some lesser hop it found only a path that stays under the route's top, and no saddle. Hops in which atoms pass from site to site in a ring round the cell were left out. Each relaxed hop was traced from end to end, in steps that move no atom by more than about 1 Å, so a short one may have no points but its ends and its top. No frequencies were calculated. Each energy is a single point on 26 k-points, with a search for lower electronic states, extrapolated from a smearing of 0.15 eV. There the program solves a few k-points and interpolates to the rest, and the search's trials take a coarser mesh. The other methods are such single points on r²SCAN's deciding structures, on 26 k-points, scaled to their own volume of Mo: PBEsol (300 eV, lengths × 0.9932) and RPBE (300 eV, lengths × 1.008). Lengths, charges and moments are r²SCAN's. A route is a chain of hops that carries Nb on without end, at least partly along the named direction, and its migration barrier is its highest point over that defect's lowest form. A guest and its vacancy or extra atom travel together, within about half the cell's width, so routes on which they part are left out. Each activation energy counts from the lowest state in its own cell, so where the boundary binds the mover it can have a higher one than the crystal and still carry more. An activation energy adds the cost of forming that defect from the lowest state of Nb in the same cell, with the host's atoms taken from or given to the perfect crystal.", "known_errors": "In random cases without a gap, a second search, twice as hard and on another potential, changed the easiest direction's value by 0.03 eV on average (2% of the mean value), and by over 0.1 eV in 4 of 32, and the other direction's by 0.02 eV on average (1% of the mean value), and by over 0.1 eV in 3 of 32. In tests, mostly of metals' grain boundaries, a new search in a cell of about twice the area changed the easiest direction's value by 0.15 eV on average (8% of the mean value), and by over 0.1 eV in 7 of 12, and the other direction's by 0.13 eV on average (6% of the mean value), and by over 0.1 eV in 3 of 11. One ordered boundary or interface at 0 K isn't a real one, which is more disordered and has many routes.", "lab_check": "This sort missed its lab check, of activation energies in metals. Differences between guests in one metal were off by 0.41 eV, or 148% of their measured size. Differences between metals' self-diffusion were off by 0.50 eV, or 54% of their measured size. Most guests' measurements are of the triple product, which includes segregation, and were compared with the route's top over the guest in the perfect crystal. The median of three of our higher-energy boundaries stood for a polycrystal. Each was taken in its easiest direction, though a real polycrystal needs the harder ones too.", "clean_boundary": {"method": "r²SCAN", "crystal": "bcc", "sigma": 9, "disorientation_deg": 38.94, "energy_J_m2": 2.258, "excess_volume_A": 0.25, "work_of_separation_J_m2": 4.32, "roomiest_hole_radius_A": 2.11, "roomiest_hole_radius_in_the_bulk_A": 1.76, "repeat_in_coincidence_cells": 1, "found_by": "A search of 2,427 trials on interatomic potentials, ranked by the learned PET-MAD, varied the grains' slide, the boundary's number of atoms and its repeat, at the crystal's composition. r²SCAN relaxed the lowest candidates, and this is the lowest of those that ended soundly, or the simplest that ties with it. Another form lies within 3% of its energy."}, "doubts": ["Some of these results are doubtful; see the notes after them."], "in_the_perfect_crystal": [{"defect": "Nb on a site", "searched": {"PET-MAD": {"starts": 5, "forms": 1}, "r²SCAN": {"forms": 1}}, "forms": [{"form": "A", "Nb": {"neighbours_A": {"Mo": [2.75, 2.75, 2.75, 2.75, 2.75, 2.75, 2.75, 2.75, 3.16, 3.16, 3.16, 3.16, 3.16, 3.16]}, "next_atom_beyond_those_A": 4.46, "Voronoi_volume_A3": 15.9, "from_the_nearest_Mo_site_A": 0.0, "Bader_charge_e": 0.69}, "over_the_lowest_form_eV": {"r²SCAN": 0.0}}], "lowest_form_over_the_lowest_state_of_Nb_here_eV": {"r²SCAN": 0.0, "PBEsol": 0.0, "RPBE": 0.0}}, {"defect": "Nb in place of Mo, with one Mo vacancy", "searched": {"PET-MAD": {"starts": 25, "forms": 5, "paths": 16}, "r²SCAN": {"forms": 5, "paths": 3, "further_tops_looked_at": 1}}, "forms": [{"form": "A", "Nb": {"neighbours_A": {"Mo": [2.74, 2.74, 2.74, 2.74, 2.75, 2.75, 2.75, 2.75, 3.16, 3.16, 3.16, 3.16, 3.19, 3.19]}, "next_atom_beyond_those_A": 4.46, "Voronoi_volume_A3": 15.9, "from_the_nearest_Mo_site_A": 0.0, "Bader_charge_e": 0.67}, "emptiest_Mo_site_before_it_was_emptied": {"neighbours_A": {"Mo": [2.73, 2.73, 2.73, 2.73, 2.73, 2.73, 2.73, 2.73, 3.15, 3.15, 3.15, 3.15, 3.15, 3.15]}, "next_atom_beyond_those_A": 4.46, "Voronoi_volume_A3": 15.6}, "nearest_atom_to_that_site_now_A": 2.71, "Nb_to_that_A": 6.3, "over_the_lowest_form_eV": {"r²SCAN": 0.0}}, {"form": "B", "Nb": {"neighbours_A": {"Mo": [2.74, 2.75, 2.75, 2.75, 2.75, 2.75, 2.75, 2.77, 3.16, 3.16, 3.16, 3.16, 3.16, 3.17]}, "next_atom_beyond_those_A": 4.46, "Voronoi_volume_A3": 16.0, "from_the_nearest_Mo_site_A": 0.0, "Bader_charge_e": 0.69}, "emptiest_Mo_site_before_it_was_emptied": {"neighbours_A": {"Mo": [2.73, 2.73, 2.73, 2.73, 2.73, 2.73, 2.73, 2.73, 3.15, 3.15, 3.15, 3.15, 3.15, 3.15]}, "next_atom_beyond_those_A": 4.46, "Voronoi_volume_A3": 15.6}, "nearest_atom_to_that_site_now_A": 2.7, "Nb_to_that_A": 5.22, "over_the_lowest_form_eV": {"r²SCAN": 0.01}}, {"form": "C", "Nb": {"neighbours_A": {"Mo": [2.75, 2.75, 2.75, 2.75, 2.75, 2.75, 2.75, 2.75, 3.15, 3.15, 3.15, 3.15, 3.17, 3.17]}, "next_atom_beyond_those_A": 4.45, "Voronoi_volume_A3": 15.9, "from_the_nearest_Mo_site_A": 0.01, "Bader_charge_e": 0.69}, "emptiest_Mo_site_before_it_was_emptied": {"neighbours_A": {"Mo": [2.73, 2.73, 2.73, 2.73, 2.73, 2.73, 2.73, 2.73, 3.15, 3.15, 3.15, 3.15, 3.15, 3.15]}, "next_atom_beyond_those_A": 4.46, "Voronoi_volume_A3": 15.6}, "nearest_atom_to_that_site_now_A": 2.7, "Nb_to_that_A": 4.44, "over_the_lowest_form_eV": {"r²SCAN": 0.02}}, {"form": "D", "Nb": {"neighbours_A": {"Mo": [2.72, 2.72, 2.72, 2.76, 2.77, 2.77, 2.82, 3.11, 3.11, 3.11, 3.2, 3.2, 3.2]}, "next_atom_beyond_those_A": 4.36, "Voronoi_volume_A3": 17.7, "from_the_nearest_Mo_site_A": 0.09, "Bader_charge_e": 0.72}, "emptiest_Mo_site_before_it_was_emptied": {"neighbours_A": {"Mo": [2.73, 2.73, 2.73, 2.73, 2.73, 2.73, 2.73, 2.73, 3.15, 3.15, 3.15, 3.15, 3.15, 3.15]}, "next_atom_beyond_those_A": 4.46, "Voronoi_volume_A3": 15.6}, "nearest_atom_to_that_site_now_A": 2.64, "Nb_to_that_A": 2.64, "over_the_lowest_form_eV": {"r²SCAN": 0.03}}], "lowest_form_over_the_lowest_state_of_Nb_here_eV": {"r²SCAN": 3.05, "PBEsol": 2.96, "RPBE": 2.75}, "main_hops": [{"hop": 1, "between_forms": ["D", "D"], "atoms_that_move_A": [["Nb", 2.55]], "Nb_at_the_top": {"neighbours_A": {"Mo": [2.69, 2.69, 2.69, 2.7, 2.7, 2.7]}, "next_atom_beyond_those_A": 3.38, "Voronoi_volume_A3": 19.8, "Bader_charge_e": 0.71}, "top_over_its_two_ends_eV": {"r²SCAN": [1.14, 1.14]}, "top_over_the_lowest_form_eV": {"r²SCAN": 1.17}}, {"hop": 2, "between_forms": ["D", "C"], "atoms_that_move_A": [["Mo", 2.68]], "Mo_at_the_top": {"neighbours_A": {"Mo": [2.65, 2.66, 2.66, 2.7, 2.71, 2.71]}, "next_atom_beyond_those_A": 3.19, "Voronoi_volume_A3": 19.3, "Bader_charge_e": 0.1}, "top_over_its_two_ends_eV": {"r²SCAN": [1.36, 1.37]}, "top_over_the_lowest_form_eV": {"r²SCAN": 1.39}}], "lowest_route_in_any_direction": {"hops_in_a_repeat": 7, "repeat_A": 2.74, "highest_hop": 2, "migration_barrier_eV": {"r²SCAN": 1.39, "PBEsol": 1.29, "RPBE": 1.23}}}, {"defect": "Nb as an interstitial, or on a site beside an interstitial Mo atom", "not_calculated": "The learned potential put this defect's forms, and any routes that it found, over 1 eV above another's."}], "at_the_boundary": [{"defect": "Nb on a site", "searched": {"PET-MAD": {"starts": 33, "forms": 18}, "r²SCAN": {"forms": 2}}, "forms": [{"form": "A", "Nb": {"height_A": 0.69, "neighbours_A": {"Mo": [2.74, 2.74, 2.88, 2.88, 2.97, 2.97, 3.06, 3.08, 3.19, 3.28, 3.31]}, "next_atom_beyond_those_A": 3.43, "Voronoi_volume_A3": 19.3, "from_the_nearest_Mo_site_A": 0.28, "Bader_charge_e": 0.83}, "over_the_lowest_form_eV": {"r²SCAN": 0.0}}], "lowest_form_over_the_lowest_state_of_Nb_here_eV": {"r²SCAN": 0.0, "PBEsol": 0.0, "RPBE": 0.0}}, {"defect": "Nb in place of Mo, with one Mo vacancy", "searched": {"PET-MAD": {"starts": 292, "forms": 297, "paths": 477}, "r²SCAN": {"forms": 57, "paths": 31, "further_tops_looked_at": 20}}, "forms": [{"form": "A", "Nb": {"height_A": 1.21, "neighbours_A": {"Mo": [2.73, 2.74, 2.81, 2.82, 2.95, 3.09, 3.09, 3.11, 3.13, 3.29, 3.3, 3.36, 3.36]}, "next_atom_beyond_those_A": 3.82, "Voronoi_volume_A3": 19.6, "from_the_nearest_Mo_site_A": 0.61, "Bader_charge_e": 0.74}, "emptiest_Mo_site_before_it_was_emptied": {"height_A": 0.53, "neighbours_A": {"Mo": [2.41, 2.46, 2.58, 2.69, 2.69, 2.8, 2.93, 2.93, 2.93, 2.93, 3.06]}, "next_atom_beyond_those_A": 4.08, "Voronoi_volume_A3": 14.9}, "nearest_atom_to_that_site_now_A": 1.8, "Nb_to_that_A": 1.8, "over_the_lowest_form_eV": {"r²SCAN": 0.0}}, {"form": "B", "Nb": {"height_A": 0.59, "neighbours_A": {"Mo": [2.7, 2.71, 2.91, 2.96, 2.96, 2.98, 2.98, 3.11, 3.27, 3.28, 3.3]}, "next_atom_beyond_those_A": 3.47, "Voronoi_volume_A3": 19.2, "from_the_nearest_Mo_site_A": 0.4, "Bader_charge_e": 0.72}, "emptiest_Mo_site_before_it_was_emptied": {"height_A": 0.53, "neighbours_A": {"Mo": [2.41, 2.46, 2.58, 2.69, 2.69, 2.8, 2.93, 2.93, 2.93, 2.93, 3.06]}, "next_atom_beyond_those_A": 4.08, "Voronoi_volume_A3": 14.9}, "nearest_atom_to_that_site_now_A": 2.0, "Nb_to_that_A": 2.9, "over_the_lowest_form_eV": {"r²SCAN": 0.03}}, {"form": "C", "Nb": {"height_A": 0.75, "neighbours_A": {"Mo": [2.74, 2.75, 2.85, 2.87, 2.96, 2.97, 3.03, 3.07, 3.09, 3.19, 3.27, 3.37, 3.4]}, "next_atom_beyond_those_A": 3.46, "Voronoi_volume_A3": 18.9, "from_the_nearest_Mo_site_A": 0.22, "Bader_charge_e": 0.83}, "emptiest_Mo_site_before_it_was_emptied": {"height_A": 0.53, "neighbours_A": {"Mo": [2.41, 2.46, 2.58, 2.69, 2.69, 2.8, 2.93, 2.93, 2.93, 2.93, 3.06]}, "next_atom_beyond_those_A": 4.08, "Voronoi_volume_A3": 14.9}, "nearest_atom_to_that_site_now_A": 2.01, "Nb_to_that_A": 4.29, "over_the_lowest_form_eV": {"r²SCAN": 0.05}}, {"form": "D", "Nb": {"height_A": 1.67, "neighbours_A": {"Mo": [2.46, 2.57, 2.69, 2.9, 2.9]}, "next_atom_beyond_those_A": 3.16, "Voronoi_volume_A3": 18.3, "from_the_nearest_Mo_site_A": 0.71, "Bader_charge_e": 0.64}, "emptiest_Mo_site_before_it_was_emptied": {"height_A": 2.21, "neighbours_A": {"Mo": [2.59, 2.68, 2.68, 2.72, 2.72, 2.72, 2.73, 2.82, 3.14, 3.16, 3.16, 3.24]}, "next_atom_beyond_those_A": 4.01, "Voronoi_volume_A3": 16.0}, "nearest_atom_to_that_site_now_A": 1.5, "Nb_to_that_A": 5.98, "host_atoms_well_off_their_sites": 4, "over_the_lowest_form_eV": {"r²SCAN": 0.48}}, {"form": "E", "Nb": {"height_A": 0.55, "neighbours_A": {"Mo": [2.72, 2.74, 2.78, 2.78, 2.79, 2.79, 2.98, 3.0, 3.12, 3.19, 3.2, 3.26, 3.38]}, "next_atom_beyond_those_A": 4.35, "Voronoi_volume_A3": 17.8, "from_the_nearest_Mo_site_A": 0.01, "Bader_charge_e": 0.6}, "emptiest_Mo_site_before_it_was_emptied": {"height_A": 0.53, "neighbours_A": {"Mo": [2.41, 2.46, 2.58, 2.69, 2.69, 2.8, 2.93, 2.93, 2.93, 2.93, 3.06]}, "next_atom_beyond_those_A": 4.08, "Voronoi_volume_A3": 14.9}, "nearest_atom_to_that_site_now_A": 2.03, "Nb_to_that_A": 2.69, "over_the_lowest_form_eV": {"r²SCAN": 0.53}}, {"form": "F", "Nb": {"height_A": 0.49, "neighbours_A": {"Mo": [2.42, 2.49, 2.6, 2.71, 2.72, 2.87, 2.92, 2.94, 2.96, 2.96, 3.08]}, "next_atom_beyond_those_A": 3.96, "Voronoi_volume_A3": 15.2, "from_the_nearest_Mo_site_A": 0.06, "Bader_charge_e": 0.35}, "emptiest_Mo_site_before_it_was_emptied": {"height_A": 0.53, "neighbours_A": {"Mo": [2.41, 2.46, 2.58, 2.69, 2.69, 2.8, 2.93, 2.93, 2.93, 2.93, 3.06]}, "next_atom_beyond_those_A": 4.08, "Voronoi_volume_A3": 14.9}, "nearest_atom_to_that_site_now_A": 1.97, "Nb_to_that_A": 4.45, "over_the_lowest_form_eV": {"r²SCAN": 1.03}}, {"form": "G", "Nb": {"height_A": 0.37, "neighbours_A": {"Mo": [2.43, 2.57, 2.59, 2.73, 2.74, 2.74, 2.74, 2.99, 2.99, 3.15, 3.25]}, "next_atom_beyond_those_A": 3.91, "Voronoi_volume_A3": 15.3, "from_the_nearest_Mo_site_A": 0.16, "Bader_charge_e": 0.34}, "emptiest_Mo_site_before_it_was_emptied": {"height_A": 2.21, "neighbours_A": {"Mo": [2.59, 2.68, 2.68, 2.72, 2.72, 2.72, 2.73, 2.82, 3.14, 3.16, 3.16, 3.24]}, "next_atom_beyond_those_A": 4.01, "Voronoi_volume_A3": 16.0}, "nearest_atom_to_that_site_now_A": 1.53, "Nb_to_that_A": 5.28, "host_atoms_well_off_their_sites": 2, "over_the_lowest_form_eV": {"r²SCAN": 1.15}}], "lowest_form_over_the_lowest_state_of_Nb_here_eV": {"r²SCAN": 0.63, "PBEsol": 0.68, "RPBE": 0.61}, "main_hops": [{"hop": 1, "between_forms": ["E", "F"], "atoms_that_move_A": [["Mo", 2.73], ["Nb", 2.66]], "Nb_at_the_top": {"height_A": 0.37, "neighbours_A": {"Mo": [2.59, 2.64, 2.72, 2.73, 2.77, 2.85, 3.0, 3.07, 3.19]}, "next_atom_beyond_those_A": 3.32, "Voronoi_volume_A3": 18.2, "Bader_charge_e": 0.59}, "top_over_its_two_ends_eV": {"r²SCAN": [1.51, 1.02]}, "top_over_the_lowest_form_eV": {"r²SCAN": 2.04}}, {"hop": 2, "between_forms": ["D", "G"], "atoms_that_move_A": [["Nb", 2.44], ["Mo", 2.39]], "Nb_at_the_top": {"height_A": 0.72, "neighbours_A": {"Mo": [2.37, 2.51, 2.7, 2.75, 2.75, 2.8, 2.81, 2.98, 2.98]}, "next_atom_beyond_those_A": 3.48, "Voronoi_volume_A3": 16.5, "Bader_charge_e": 0.45}, "top_over_its_two_ends_eV": {"r²SCAN": [2.5, 1.83]}, "top_over_the_lowest_form_eV": {"r²SCAN": 2.98}}], "lowest_route_along_[1-10]": {"hops_in_a_repeat": 11, "repeat_A": {"[1-10]": 4.46, "[11-4]": 0.0}, "highest_hop": 1, "migration_barrier_eV": {"r²SCAN": 2.04, "PBEsol": 2.0, "RPBE": 1.89}}, "lowest_route_along_[11-4]": {"hops_in_a_repeat": 22, "repeat_A": {"[1-10]": 2.23, "[11-4]": 6.68}, "highest_hop": 2, "migration_barrier_eV": {"r²SCAN": 2.98, "PBEsol": 2.78, "RPBE": 2.64}}}, {"defect": "Nb as an interstitial, or on a site beside an interstitial Mo atom", "searched": {"PET-MAD": {"starts": 226, "forms": 131, "paths": 1853}, "r²SCAN": {"forms": 60, "paths": 29, "further_tops_looked_at": 22}}, "forms": [{"form": "A", "Nb": {"height_A": 0.77, "neighbours_A": {"Mo": [2.73, 2.73, 2.86, 2.87, 3.01, 3.02, 3.04, 3.08, 3.16, 3.31, 3.31]}, "next_atom_beyond_those_A": 3.41, "Voronoi_volume_A3": 19.4, "from_the_nearest_Mo_site_A": 0.21, "Bader_charge_e": 0.8}, "Mo_atom_farthest_off_a_site": {"height_A": 0.69, "neighbours_A": {"Mo": [2.31, 2.44, 2.52, 2.69, 2.69, 2.87, 2.89, 2.89, 2.9, 2.91, 3.06]}, "next_atom_beyond_those_A": 3.84, "Voronoi_volume_A3": 14.3, "from_the_nearest_Mo_site_A": 1.7}, "Nb_to_that_A": 4.71, "host_atoms_well_off_their_sites": 1, "over_the_lowest_form_eV": {"r²SCAN": 0.0}}, {"form": "B", "Nb": {"height_A": 1.77, "neighbours_A": {"Mo": [2.45, 2.66, 2.68, 2.72, 2.81, 2.83, 2.85, 3.06, 3.15, 3.15]}, "next_atom_beyond_those_A": 3.27, "Voronoi_volume_A3": 16.7, "from_the_nearest_Mo_site_A": 0.05, "Bader_charge_e": 0.64}, "Mo_atom_farthest_off_a_site": {"height_A": 0.69, "neighbours_A": {"Mo": [2.31, 2.44, 2.53, 2.69, 2.7, 2.88, 2.88, 2.89, 2.89, 2.9, 3.06]}, "next_atom_beyond_those_A": 3.86, "Voronoi_volume_A3": 14.4, "from_the_nearest_Mo_site_A": 1.7}, "Nb_to_that_A": 5.02, "host_atoms_well_off_their_sites": 1, "over_the_lowest_form_eV": {"r²SCAN": 0.67}}, {"form": "C", "Nb": {"height_A": 1.83, "neighbours_A": {"Mo": [2.61, 2.67, 2.69, 2.71, 2.72, 2.72, 2.78, 2.8, 3.07, 3.21, 3.24, 3.26]}, "next_atom_beyond_those_A": 3.8, "Voronoi_volume_A3": 16.0, "from_the_nearest_Mo_site_A": 0.06, "Bader_charge_e": 0.52}, "Mo_atom_farthest_off_a_site": {"height_A": 0.7, "neighbours_A": {"Mo": [2.32, 2.43, 2.53, 2.68, 2.7, 2.87, 2.88, 2.9, 2.9, 2.92, 3.05]}, "next_atom_beyond_those_A": 3.8, "Voronoi_volume_A3": 14.4, "from_the_nearest_Mo_site_A": 1.7}, "Nb_to_that_A": 3.8, "host_atoms_well_off_their_sites": 1, "over_the_lowest_form_eV": {"r²SCAN": 0.78}}, {"form": "D", "Nb": {"height_A": 1.84, "neighbours_A": {"Mo": [2.64, 2.64, 2.69, 2.71, 2.72, 2.72, 2.84, 3.03, 3.21, 3.22, 3.25, 3.28]}, "next_atom_beyond_those_A": 3.7, "Voronoi_volume_A3": 17.0, "from_the_nearest_Mo_site_A": 0.11, "Bader_charge_e": 0.55}, "Mo_atom_farthest_off_a_site": {"height_A": 0.65, "neighbours_A": {"Mo": [2.31, 2.45, 2.54, 2.7, 2.7, 2.82, 2.89, 2.93, 2.95, 2.97, 3.05]}, "next_atom_beyond_those_A": 3.7, "Voronoi_volume_A3": 14.6, "from_the_nearest_Mo_site_A": 1.65}, "Nb_to_that_A": 3.7, "host_atoms_well_off_their_sites": 2, "over_the_lowest_form_eV": {"r²SCAN": 0.82}}, {"form": "E", "Nb": {"height_A": 1.56, "neighbours_A": {"Mo": [2.45, 2.56, 2.62, 2.82, 2.89, 2.89, 2.92, 3.02, 3.13]}, "next_atom_beyond_those_A": 3.22, "Voronoi_volume_A3": 17.1, "from_the_nearest_Mo_site_A": 1.16, "Bader_charge_e": 0.62}, "Mo_atom_farthest_off_a_site": {"height_A": 0.43, "neighbours_A": {"Nb": [2.45], "Mo": [2.53, 2.6, 2.72, 2.73, 2.73, 2.82, 2.88, 2.96, 3.05, 3.17]}, "next_atom_beyond_those_A": 3.66, "Voronoi_volume_A3": 15.3, "from_the_nearest_Mo_site_A": 1.48}, "Nb_to_that_A": 2.45, "host_atoms_well_off_their_sites": 3, "over_the_lowest_form_eV": {"r²SCAN": 0.9}}, {"form": "F", "Nb": {"height_A": 0.54, "neighbours_A": {"Mo": [2.53, 2.53, 2.65, 2.74, 2.75, 2.8, 2.95, 2.95, 2.95, 2.96, 3.01, 3.24]}, "next_atom_beyond_those_A": 4.15, "Voronoi_volume_A3": 15.6, "from_the_nearest_Mo_site_A": 0.04, "Bader_charge_e": 0.5}, "Mo_atom_farthest_off_a_site": {"height_A": 0.68, "neighbours_A": {"Mo": [2.31, 2.45, 2.52, 2.69, 2.71, 2.87, 2.88, 2.9, 2.94, 3.07], "Nb": [2.95]}, "next_atom_beyond_those_A": 3.8, "Voronoi_volume_A3": 14.6, "from_the_nearest_Mo_site_A": 1.67}, "Nb_to_that_A": 2.95, "host_atoms_well_off_their_sites": 2, "over_the_lowest_form_eV": {"r²SCAN": 1.09}}, {"form": "G", "Nb": {"height_A": 1.84, "neighbours_A": {"Mo": [2.65, 2.66, 2.72, 2.75, 2.75, 2.75, 2.75, 2.84, 2.84, 3.08, 3.11, 3.11, 3.24]}, "next_atom_beyond_those_A": 4.31, "Voronoi_volume_A3": 15.5, "from_the_nearest_Mo_site_A": 0.2, "Bader_charge_e": 0.61}, "Mo_atom_farthest_off_a_site": {"height_A": 0.56, "neighbours_A": {"Mo": [2.48, 2.54, 2.55, 2.63, 2.8, 2.98, 3.01, 3.05], "Nb": [2.75]}, "next_atom_beyond_those_A": 3.21, "Voronoi_volume_A3": 16.3, "from_the_nearest_Mo_site_A": 1.38}, "Nb_to_that_A": 2.75, "host_atoms_well_off_their_sites": 2, "over_the_lowest_form_eV": {"r²SCAN": 1.27}}, {"form": "H", "Nb": {"height_A": 1.66, "neighbours_A": {"Mo": [2.6, 2.64, 2.72, 2.73, 2.79, 2.83, 2.91, 3.07, 3.2]}, "next_atom_beyond_those_A": 3.33, "Voronoi_volume_A3": 18.2, "from_the_nearest_Mo_site_A": 0.35, "Bader_charge_e": 0.61}, "Mo_atom_farthest_off_a_site": {"height_A": 0.73, "neighbours_A": {"Mo": [2.35, 2.43, 2.51, 2.68, 2.7, 2.75, 2.8, 2.84, 2.92, 2.93, 3.07]}, "next_atom_beyond_those_A": 3.96, "Voronoi_volume_A3": 14.1, "from_the_nearest_Mo_site_A": 1.76}, "Nb_to_that_A": 4.02, "host_atoms_well_off_their_sites": 2, "over_the_lowest_form_eV": {"r²SCAN": 2.12}}, {"form": "I", "Nb": {"height_A": 1.64, "neighbours_A": {"Mo": [2.53, 2.67, 2.7, 2.7, 2.81, 2.84, 2.89, 3.09, 3.16, 3.18, 3.29, 3.35, 3.38]}, "next_atom_beyond_those_A": 4.18, "Voronoi_volume_A3": 17.8, "from_the_nearest_Mo_site_A": 0.31, "Bader_charge_e": 0.65}, "Mo_atom_farthest_off_a_site": {"height_A": 0.69, "neighbours_A": {"Mo": [2.33, 2.45, 2.49, 2.71, 2.71, 2.78, 2.82, 2.86, 2.9, 2.91, 3.05]}, "next_atom_beyond_those_A": 3.92, "Voronoi_volume_A3": 14.2, "from_the_nearest_Mo_site_A": 1.72}, "Nb_to_that_A": 5.04, "host_atoms_well_off_their_sites": 2, "over_the_lowest_form_eV": {"r²SCAN": 2.5}}], "lowest_form_over_the_lowest_state_of_Nb_here_eV": {"r²SCAN": 0.66, "PBEsol": 0.71, "RPBE": 0.65}, "main_hops": [{"hop": 1, "between_forms": ["D", "E"], "atoms_that_move_A": [["Nb", 1.68], ["Mo", 1.39]], "Nb_at_the_top": {"height_A": 1.69, "neighbours_A": {"Mo": [2.64, 2.64, 2.69, 2.71, 2.72, 2.81, 2.92, 3.04, 3.05]}, "next_atom_beyond_those_A": 3.5, "Voronoi_volume_A3": 17.6, "Bader_charge_e": 0.56}, "top_over_its_two_ends_eV": {"r²SCAN": [0.6, 0.52]}, "top_over_the_lowest_form_eV": {"r²SCAN": 1.42}}, {"hop": 2, "between_forms": ["C", "G"], "atoms_that_move_A": [["Mo", 1.48], ["Mo", 1.38]], "Mo_at_the_top": {"height_A": 0.65, "neighbours_A": {"Mo": [2.34, 2.41]}, "next_atom_beyond_those_A": 2.66, "Voronoi_volume_A3": 16.4, "Bader_charge_e": -0.11}, "top_over_its_two_ends_eV": {"r²SCAN": [0.85, 0.36]}, "top_over_the_lowest_form_eV": {"r²SCAN": 1.63}}, {"hop": 3, "between_forms": ["H", "F"], "atoms_that_move_A": [["Mo", 2.47], ["Nb", 2.26], ["Mo", 0.86]], "Nb_at_the_top": {"height_A": 1.14, "neighbours_A": {"Mo": [2.5, 2.64, 2.68, 2.77]}, "next_atom_beyond_those_A": 3.07, "Voronoi_volume_A3": 19.1, "Bader_charge_e": 0.64}, "top_over_its_two_ends_eV": {"r²SCAN": [0.61, 1.64]}, "top_over_the_lowest_form_eV": {"r²SCAN": 2.73}}, {"hop": 4, "between_forms": ["I", "B"], "atoms_that_move_A": [["Mo", 2.96], ["Mo", 0.85]], "Mo_at_the_top": {"height_A": 0.01, "neighbours_A": {"Nb": [2.35], "Mo": [2.4, 2.53, 2.54]}, "next_atom_beyond_those_A": 2.83, "Voronoi_volume_A3": 17.4, "Bader_charge_e": -0.14}, "top_over_its_two_ends_eV": {"r²SCAN": [0.48, 2.31]}, "top_over_the_lowest_form_eV": {"r²SCAN": 2.98}}], "lowest_route_along_[1-10]": {"hops_in_a_repeat": 8, "repeat_A": {"[1-10]": 4.46, "[11-4]": 0.0}, "highest_hop": 2, "migration_barrier_eV": {"r²SCAN": 1.63, "PBEsol": 1.53, "RPBE": 1.46}}, "lowest_route_along_[11-4]": {"hops_in_a_repeat": 15, "repeat_A": {"[1-10]": 2.23, "[11-4]": 6.68}, "highest_hop": 4, "migration_barrier_eV": {"r²SCAN": 2.98, "PBEsol": 2.95, "RPBE": 2.8}}}], "result": {"in the perfect crystal": {"carried_in_r²SCAN_by": "Nb in place of Mo, with one Mo vacancy", "activation_energy_eV": {"r²SCAN": 4.44, "PBEsol": 4.26, "RPBE": 3.98}}, "along [1-10]": {"carried_in_r²SCAN_by": "Nb as an interstitial, or on a site beside an interstitial Mo atom", "activation_energy_eV": {"r²SCAN": 2.29, "PBEsol": 2.24, "RPBE": 2.11}}, "along [11-4]": {"carried_in_r²SCAN_by": "Nb in place of Mo, with one Mo vacancy", "activation_energy_eV": {"r²SCAN": 3.61, "PBEsol": 3.46, "RPBE": 3.25}}, "segregation_energy_eV_negative_if_bound": {"r²SCAN": -0.49, "PBEsol": -0.44, "RPBE": -0.42}, "easiest_top_over_the_lowest_state_in_the_perfect_crystal_eV": {"r²SCAN": 1.8, "PBEsol": 1.8, "RPBE": 1.69}, "easiest_direction_less_the_perfect_crystal_eV": {"r²SCAN": -2.15, "PBEsol": -2.02, "RPBE": -1.87}, "agreement": "The methods agree on the sign. In r²SCAN, PBEsol and RPBE the activation energy is lower along the boundary. They span 0.28 eV, or 13% of the largest.", "with_the_segregation_energy_counted": {"about": "That difference plus the segregation energy is the change in the activation energy of the flux of Nb, while it's dilute and in equilibrium with the perfect crystal. A strongly bound one soon fills its sites, and then gains less.", "easiest_direction_less_the_perfect_crystal_eV": {"r²SCAN": -2.64, "PBEsol": -2.46, "RPBE": -2.3}, "agreement": "The methods agree on the sign. In r²SCAN, PBEsol and RPBE that flux has a lower activation energy along the boundary. They span 0.34 eV, or 13% of the largest."}, "log10_rates": {"about": "The common logarithm of (kT/h) exp(−E/kT), per second, with that activation energy as E. The prefactor is assumed, and entropies and correlation are left out, so it may be off by a few powers of ten.", "at_100_C": {"easiest direction": {"r²SCAN": -18.0, "PBEsol": -17.4, "RPBE": -15.6, "spread": 2.4}, "perfect crystal": {"r²SCAN": -47.1, "PBEsol": -44.6, "RPBE": -40.9, "spread": 6.2}}, "at_400_C": {"easiest direction": {"r²SCAN": -4.0, "PBEsol": -3.6, "RPBE": -2.7, "spread": 1.3}, "perfect crystal": {"r²SCAN": -20.1, "PBEsol": -18.7, "RPBE": -16.7, "spread": 3.4}}}}, "structures": {"of": "Nb as an interstitial, or on a site beside an interstitial Mo atom, at the boundary, relaxed in r²SCAN", "cell_A": [[6.6838, 6.6838, 0.0], [-6.6838, 6.6838, 0.0], [0.0, 0.0, 25.7116]], "boundary_at_z_A": 12.86, "symbols": "Mo Mo Mo Mo Mo Mo Mo Mo Mo Mo Mo Mo Mo Mo Mo Mo Mo Mo Mo Mo Mo Mo Mo Mo Mo Mo Mo Mo Mo Mo Mo Mo Mo Mo Mo Mo Mo Mo Mo Mo Mo Mo Mo Mo Mo Mo Mo Mo Mo Mo Mo Mo Mo Mo Mo Mo Mo Mo Mo Mo Mo Mo Mo Mo Mo Mo Mo Mo Mo Mo Mo Mo Mo Mo Mo Mo Mo Mo Mo Mo Mo Mo Mo Mo Mo Mo Mo Mo Mo Mo Mo Mo Mo Mo Mo Mo Mo Mo Mo Mo Mo Mo Mo Mo Mo Mo Mo Mo Mo Mo Mo Mo Mo Mo Mo Mo Mo Mo Mo Mo Mo Mo Mo Mo Mo Mo Mo Mo Mo Mo Mo Mo Mo Mo Mo Mo Mo Mo Mo Mo Mo Mo Mo Mo Nb", "lowest_form_A": [[-0.0, 12.56, 0.52], [2.23, 11.04, 0.55], [-0.0, 9.53, 0.97], [2.23, 8.12, 1.78], [-0.0, 11.94, 23.91], [-0.0, 6.87, 24.62], [2.23, 8.35, 24.92], [2.23, 5.87, 0.52], [4.46, 4.36, 0.55], [2.23, 2.85, 0.97], [4.46, 1.44, 1.78], [2.23, 5.26, 23.91], [2.23, 0.19, 24.62], [4.46, 1.66, 24.92], [4.46, 12.56, 0.52], [6.68, 11.04, 0.55], [4.46, 9.53, 0.97], [6.68, 8.12, 1.78], [4.46, 11.94, 23.91], [4.46, 6.87, 24.62], [6.68, 8.35, 24.92], [2.23, 13.3, 2.26], [0.0, 11.73, 2.82], [2.23, 10.29, 3.23], [0.0, 8.81, 3.78], [2.23, 7.34, 4.34], [2.23, 12.52, 4.84], [0.01, 11.02, 5.35], [2.24, 9.55, 5.89], [0.01, 8.06, 6.4], [0.0, 13.26, 6.93], [2.23, 11.76, 7.46], [0.03, 10.28, 7.96], [2.25, 8.8, 8.5], [0.02, 7.3, 9.02], [0.02, 12.52, 9.55], [2.23, 11.04, 10.13], [0.08, 9.53, 10.56], [4.46, 14.69, 10.93], [-0.03, 11.75, 12.07], [2.28, 7.43, 13.4], [0.01, 8.93, 13.43], [2.23, 13.21, 11.72], [0.02, 11.95, 14.73], [-0.01, 6.75, 15.16], [2.23, 8.3, 15.72], [0.05, 9.75, 16.18], [2.24, 11.24, 16.7], [0.01, 12.72, 17.28], [-0.0, 7.53, 17.78], [2.24, 9.02, 18.29], [0.01, 10.5, 18.83], [2.22, 11.99, 19.33], [2.22, 6.8, 19.87], [0.0, 8.28, 20.39], [2.23, 9.78, 20.9], [0.0, 11.25, 21.42], [2.23, 12.75, 21.96], [2.22, 7.55, 22.47], [0.0, 9.03, 23.03], [2.23, 10.51, 23.51], [4.46, 6.62, 2.26], [2.23, 5.05, 2.82], [4.46, 3.6, 3.22], [2.23, 2.12, 3.78], [4.46, 0.65, 4.34], [4.46, 5.84, 4.84], [2.23, 4.34, 5.35], [4.46, 2.86, 5.87], [2.22, 1.37, 6.4], [2.23, 6.58, 6.93], [4.46, 5.11, 7.42], [2.22, 3.59, 7.95], [4.46, 2.1, 8.44], [2.23, 0.61, 9.02], [2.22, 5.83, 9.55], [4.46, 4.38, 9.88], [2.17, 2.84, 10.53], [4.45, 3.51, 12.16], [4.46, 6.54, 11.68], [2.24, 5.03, 12.06], [4.45, 0.88, 13.39], [2.16, 2.28, 13.44], [4.44, 3.91, 14.44], [2.16, 5.24, 14.74], [2.22, 0.06, 15.15], [4.45, 1.59, 15.78], [2.18, 3.06, 16.2], [4.45, 4.57, 16.84], [2.21, 6.04, 17.28], [2.22, 0.84, 17.78], [4.46, 2.33, 18.32], [2.21, 3.82, 18.84], [4.45, 5.32, 19.36], [4.45, 0.11, 19.87], [2.22, 1.6, 20.39], [4.45, 3.09, 20.91], [2.22, 4.57, 21.42], [4.45, 6.07, 21.96], [4.45, 0.86, 22.46], [2.23, 2.34, 23.03], [4.46, 3.82, 23.51], [6.68, 13.3, 2.26], [4.46, 11.73, 2.82], [6.68, 10.29, 3.23], [4.46, 8.81, 3.78], [6.69, 7.34, 4.34], [6.69, 12.52, 4.84], [4.46, 11.03, 5.36], [6.68, 9.55, 5.88], [4.46, 8.06, 6.4], [4.46, 13.25, 6.93], [6.69, 11.76, 7.46], [4.46, 10.29, 7.99], [6.66, 8.8, 8.49], [4.46, 7.33, 9.03], [4.46, 12.48, 9.54], [6.69, 11.03, 10.11], [4.45, 9.56, 10.64], [6.7, 8.14, 11.04], [6.69, 13.19, 11.73], [4.49, 11.75, 12.08], [6.63, 7.47, 13.38], [4.49, 8.98, 13.41], [6.68, 10.5, 13.88], [4.48, 11.94, 14.66], [4.46, 6.76, 15.2], [6.68, 8.31, 15.73], [4.44, 9.77, 16.12], [6.66, 11.24, 16.72], [4.45, 12.7, 17.26], [4.46, 7.55, 17.79], [6.66, 9.02, 18.29], [4.45, 10.51, 18.81], [6.68, 11.99, 19.34], [6.68, 6.8, 19.87], [4.45, 8.28, 20.39], [6.67, 9.78, 20.9], [4.45, 11.25, 21.41], [6.68, 12.75, 21.96], [6.68, 7.55, 22.47], [4.46, 9.03, 23.04], [6.68, 10.51, 23.51], [2.22, 8.13, 11.06], [2.24, 10.5, 13.62]], "top_of_the_easiest_route_A": [[0.0, 12.56, 0.52], [2.23, 11.04, 0.55], [0.0, 9.53, 0.97], [2.23, 8.12, 1.78], [0.0, 11.94, 23.91], [0.0, 6.87, 24.62], [2.23, 8.35, 24.92], [2.23, 5.87, 0.52], [4.46, 4.36, 0.55], [2.23, 2.85, 0.97], [4.46, 1.44, 1.78], [2.23, 5.26, 23.91], [2.23, 0.19, 24.62], [4.46, 1.66, 24.92], [4.46, 12.56, 0.52], [6.68, 11.04, 0.55], [4.46, 9.53, 0.97], [6.68, 8.12, 1.78], [4.46, 11.94, 23.91], [4.46, 6.87, 24.62], [6.68, 8.35, 24.92], [2.23, 13.31, 2.26], [0.0, 11.76, 2.83], [2.23, 10.31, 3.22], [0.0, 8.84, 3.78], [2.23, 7.37, 4.34], [2.23, 12.56, 4.84], [0.01, 11.07, 5.35], [2.24, 9.59, 5.88], [0.01, 8.11, 6.4], [0.01, 13.32, 6.95], [2.23, 11.84, 7.44], [0.01, 10.35, 7.94], [2.25, 8.86, 8.47], [0.01, 7.36, 9.01], [0.01, 12.6, 9.61], [2.24, 11.13, 9.98], [0.02, 9.55, 10.48], [2.21, 8.26, 11.07], [2.31, 13.52, 11.6], [0.98, 11.44, 12.22], [2.29, 7.39, 13.37], [0.06, 8.89, 13.44], [2.31, 10.3, 14.09], [0.01, 6.71, 15.17], [2.24, 8.21, 15.76], [0.02, 9.65, 16.24], [2.23, 11.18, 16.71], [0.0, 12.66, 17.26], [-0.0, 7.46, 17.79], [2.24, 8.96, 18.31], [0.0, 10.45, 18.83], [2.22, 11.94, 19.34], [2.22, 6.76, 19.88], [-0.0, 8.24, 20.39], [2.23, 9.74, 20.91], [-0.0, 11.22, 21.42], [2.22, 12.73, 21.96], [2.22, 7.53, 22.47], [-0.0, 9.01, 23.03], [2.23, 10.5, 23.51], [4.46, 6.63, 2.26], [2.23, 5.07, 2.83], [4.46, 3.63, 3.22], [2.23, 2.16, 3.78], [4.46, 0.69, 4.34], [4.46, 5.88, 4.84], [2.23, 4.39, 5.35], [4.46, 2.91, 5.87], [2.23, 1.43, 6.4], [2.23, 6.63, 6.92], [4.47, 5.17, 7.41], [2.21, 3.67, 7.95], [4.46, 2.17, 8.44], [2.24, 0.72, 8.99], [2.22, 5.94, 9.55], [4.42, 4.46, 9.86], [2.24, 3.0, 10.57], [4.51, 1.53, 11.02], [4.49, 6.7, 11.66], [2.29, 5.1, 12.09], [4.46, 0.8, 13.38], [2.2, 2.29, 13.45], [4.86, 4.12, 12.21], [2.15, 5.18, 14.75], [2.23, -0.02, 15.09], [4.43, 1.49, 15.8], [2.14, 2.97, 16.22], [4.44, 4.51, 16.82], [2.21, 5.97, 17.29], [2.2, 0.78, 17.77], [4.44, 2.27, 18.33], [2.2, 3.77, 18.83], [4.45, 5.26, 19.35], [4.45, 0.07, 19.87], [2.22, 1.55, 20.39], [4.45, 3.06, 20.91], [2.22, 4.53, 21.43], [4.45, 6.04, 21.96], [4.45, 0.84, 22.47], [2.22, 2.33, 23.04], [4.45, 3.82, 23.52], [6.68, 13.31, 2.26], [4.46, 11.75, 2.83], [6.69, 10.31, 3.23], [4.46, 8.84, 3.78], [6.69, 7.37, 4.34], [6.69, 12.55, 4.84], [4.46, 11.07, 5.36], [6.68, 9.59, 5.88], [4.46, 8.12, 6.4], [4.46, 13.31, 6.93], [6.69, 11.83, 7.46], [4.47, 10.36, 7.97], [6.69, 8.88, 8.5], [4.47, 7.41, 9.02], [4.47, 12.59, 9.55], [6.67, 11.13, 10.16], [4.46, 9.65, 10.6], [6.72, 8.28, 11.02], [6.68, 13.27, 11.73], [4.31, 11.77, 12.1], [6.68, 7.4, 13.27], [4.51, 8.97, 13.45], [6.67, 10.46, 13.87], [4.5, 11.86, 14.69], [4.42, 6.68, 15.14], [6.67, 8.22, 15.66], [4.49, 9.67, 16.18], [6.66, 11.16, 16.72], [4.45, 12.64, 17.27], [4.46, 7.48, 17.78], [6.66, 8.95, 18.3], [4.45, 10.46, 18.82], [6.68, 11.94, 19.34], [6.68, 6.75, 19.87], [4.45, 8.24, 20.4], [6.67, 9.74, 20.9], [4.45, 11.22, 21.42], [6.68, 12.73, 21.96], [6.68, 7.53, 22.47], [4.45, 9.01, 23.04], [6.68, 10.5, 23.52], [-2.33, 10.33, 14.44], [-0.04, 11.82, 14.63]]}, "notes_on_the_results": {"doubts": ["For Nb in place of Mo, with one Mo vacancy, at the boundary: at its highest point along [1-10] the two sides have sheared by 0.4 Å, which one defect couldn't do to a wide boundary, so that barrier may depend on the cell's width.", "For Nb as an interstitial, or on a site beside an interstitial Mo atom, at the boundary: at its highest point along [11-4] the two sides have sheared by 0.4 Å, which one defect couldn't do to a wide boundary, so that barrier may depend on the cell's width."]}, "run_times": ["search for forms and paths on the learned potential PET-MAD, 45 runs (127 to 145 atoms): 2 to 3,672 s each on 8 vCPUs (AMD EPYC, AMD EPYC 9755, Intel Xeon).", "search for forms and paths on the learned potential PET-MAD, 5 runs (143 to 145 atoms): 33 to 5,159 s each on 16 vCPUs (AMD EPYC, AMD EPYC 9755).", "force constants on the learned potential PET-MAD, from which DFT's optimiser starts, 41 runs (143 to 145 atoms): 38 to 424 s each on 8 vCPUs (AMD EPYC, AMD EPYC 9755, Intel Xeon).", "r²SCAN relaxations of forms, paths and saddles in the DFT code, 47 runs (143 to 145 atoms): 11 to 450 s each on one H100.", "r²SCAN single point, with a search for lower electronic states, in the DFT code, 30 runs (127 to 145 atoms): 33 to 56 s each on one H100.", "PBEsol stresses of the perfect crystal, for its lattice, in the DFT code (1 atoms): 5 s on 16 vCPUs (AMD EPYC).", "PBEsol single point, with a search for lower electronic states, in the DFT code, 12 runs (127 to 145 atoms): 21 to 34 s each on one H100.", "RPBE stresses of the perfect crystal, for its lattice, in the DFT code (1 atoms): 4 s on 16 vCPUs (AMD EPYC).", "RPBE single point, with a search for lower electronic states, in the DFT code, 12 runs (127 to 145 atoms): 16 to 25 s each on one H100.", "r²SCAN single point, with a search for lower electronic states, in the DFT code (144 atoms): 36 s on one H200.", "PBEsol single point, with a search for lower electronic states, in the DFT code (144 atoms): 20 s on one H200.", "RPBE single point, with a search for lower electronic states, in the DFT code (144 atoms): 20 s on one H200.", "r²SCAN relaxations of forms, paths and saddles in the DFT code, 10 runs (127 to 128 atoms): 227 to 2,039 s each on 8 vCPUs (AMD EPYC, AMD EPYC 9755, Intel Xeon, Intel Xeon 6975P-C).", "r²SCAN single point, with a search for lower electronic states, in the DFT code (128 atoms): 265 s on 16 vCPUs (AMD EPYC).", "PBEsol single point, with a search for lower electronic states, in the DFT code (128 atoms): 143 s on 16 vCPUs (AMD EPYC).", "RPBE single point, with a search for lower electronic states, in the DFT code (128 atoms): 108 s on 16 vCPUs (AMD EPYC)."]}